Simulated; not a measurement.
{"formula": "Ti3Co2", "space_group": "P4/mmm", "property": "Bader charges", "method": {"name": "r²SCAN, with Bader's analysis of an all-electron density by linearised augmented plane waves (LAPW), on the structure that was relaxed by PAW", "program": "The DFT code, after a first analysis in the DFT code", "known_error": "LAPW is used since a first analysis by PAW showed a very flat density between the atoms. There a small change of the density can create, remove or multiply the electrons outside the atoms, and the DFT code warns that even a small error or strain can change an atom's charge by over 1 e. We give no figure for LAPW's own error, and these values are for one functional, one volume and one k-mesh, and for its default basis. A larger basis can still change or remove a faint maximum."}, "notes": ["Sites are numbered by element in the order of the structure's list, and are given only where an element's atoms differ by 0.05 e or more.", "A Bader charge is not an oxidation state: in a salt it's usually smaller, and in an alloy it also counts how the atoms share the space.", "Our own script averages the atoms' charges, and gives any maximum of the density on a bond between two like atoms of a non-metal or metalloid to those atoms.", "Electrons between the atoms, as in an electride, count as an atom's unless the density has a maximum there.", "The remaining notes are on the crystal's structure and ground state.", "r²SCAN puts the magnetic metals Cr, Fe and Co too low in energy beside many of their compounds, so one that has been made can seem unstable, most of all where that element is among its competing phases.", "r²SCAN can give a metal moments that are too large, or that the real one lacks, and can choose the wrong order."], "caution": "The crystal's structure or ground state is in some doubt; see the notes after the results.", "structure": {"cell": {"a": 2.985, "c": 15.78}, "sites": [["Ti", "1a", 0, 0, 0], ["Ti", "1d", 0.5, 0.5, 0.5], ["Ti", "2g", 0, 0, 0.1894], ["Ti", "2g", 0, 0, 0.3792], ["Co", "2h", 0.5, 0.5, 0.0947], ["Co", "2h", 0.5, 0.5, 0.2829]], "relaxed_in": "r²SCAN", "starting_structure": "a calculated one from the Alexandria database"}, "values": {"mean_charges_e": {"Ti": 0.93, "Co": -1.35}, "charges_of_unlike_sites_e": {"Ti1": 1.31, "Ti2": 0.25, "Ti3": 1.31, "Ti4": 0.71, "Co1": -1.3, "Co2": -1.39}, "mean_basin_volumes_Å3": {"Ti": 11.9, "Co": 17.0}, "electrons_outside_the_atoms_per_formula_unit": 0.1}, "ground_state": {"method": "r²SCAN", "program": "dft", "energy_above_hull_meV_per_atom": 16, "magnetic_order": "ferromagnetic", "kind_of_order_is_decided_in_this_method": false}, "notes_on_the_results": {"notes": ["The density has maxima away from the nuclei, whose 0.10 electrons per formula unit belong to no atom.", "Those maxima are faint: on the way to a nearby nucleus the density falls by at most 0.13%. The charges of a formula unit's atoms add up to the electrons outside the atoms, and so depend on them too.", "A run by PAW on the same build, with a cutoff of 700 eV, has 0.09 electrons per formula unit outside the atoms, and the same charges within 0.01 e.", "The LAPW run was spin-polarised, and its cell of 10 atoms ended with an absolute magnetisation of 7.85 μB, for the first analysis's 7.75.", "The remaining notes are on the crystal's structure and ground state.", "The magnetic order is undecided, since the lowest states are too close to rank with confidence."]}, "run_times": {"this_property": ["r²SCAN single point with Bader charges (10 atoms, 676 k-points, spin-polarised): 35 s on 16 vCPUs (AMD EPYC).", "r²SCAN all-electron LAPW single point with Bader charges (10 atoms, 676 k-points, spin-polarised): 7.0 min on 4 vCPUs (Intel Xeon).", "r²SCAN single point with Bader charges (10 atoms, 676 k-points, spin-polarised, 700 eV cutoff): 2.7 min on 4 vCPUs (Intel Xeon).", "Together these used 48 vCPU-minutes."]}}